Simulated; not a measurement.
{"formula": "CuCl2", "space_group": "C2/m", "property": "relaxed structure and ground state", "method": {"name": "PBE+D3", "program": "dft", "in_general": "The crystal is relaxed with density functional theory in a plane-wave PAW code, using PBE+D3, with spin. That is PBE, a GGA functional, with the D3(BJ) correction for dispersion forces. DFT starts from a learned potential's guess (PET-MAD or PET-OMat) where that lies near the starting structure, and from the starting structure too where the guess goes far. A few collinear magnetic orders are tried wherever a moment survives, and the relaxation keeps the starting symmetry unless such an order lowers it. All this is at 0 K, for perfectly ordered crystals, without zero-point energy, spin–orbit coupling or a Hubbard U."}, "caution": "Some of these results are doubtful; see the notes after them.", "structure": {"cell": {"a": 6.919, "b": 3.292, "c": 6.668, "beta": 120.99}, "sites": [["Cu", "2a", 0, 0, 0], ["Cl", "4i", 0.2693, 0, 0.7605]], "relaxed_in": "PBE+D3", "starting_structure": "a measured one from the Crystallography Open Database", "before_relaxation": {"space_group": "C2/m", "cell": {"a": 6.904, "b": 3.299, "c": 6.635, "beta": 119.5}, "sites": [["Cu", "2a", 0, 0, 0], ["Cl", "4i", 0.2754, 0, 0.7706]]}}, "values": {"volume_Å3_per_atom": 21.7, "density_g_per_cm3": 3.43, "formation_energy_eV_per_atom": -0.567, "band_gap_eV": 0.5, "least_direct_gap_eV": 0.6, "magnetic_order": "antiferromagnetic", "net_spin_moment_μB_per_formula_unit": 0.0, "largest_atomic_spin_moment_μB": 0.48}, "measured": ["Measured at an unlisted temperature: a = 6.904 Å, b = 3.299 Å, c = 6.635 Å and β = 119.50° (Burns and Hawthorne, American Mineralogist 78, 187, 1993; COD 9001506). The relaxed volume is 1.0% smaller. In the measured cell, the relaxed fractional coordinates put every atom within 0.06 Å of its measured place."], "notes_on_the_results": {"notes": ["Relaxed CuCl₂: space group C2/m, 3 atoms in the primitive cell, 21.70 Å³ per atom, 3.43 g/cm³", "Neighbours: Cu has 6 Cl (4 at 2.28 and 2 at 3.01 Å). Cl has 3 Cu (2 at 2.28 and 1 at 3.01 Å, the nearest two 93° apart). The shortest Cu–Cu distance is 3.29 Å.", "The strongest bonds, judged by their lengths, form chains, and the shortest contact between those is Cu–Cl at 3.01 Å.", "Formation energy: −0.567 eV per atom, from fcc Cu (space group Fm-3m) and Cl₂ molecules.", "Magnetism: antiferromagnetic, with no net moment. Spins are opposed in half of the Cu–Cu pairs at 3.29 Å and in 3/4 at 3.83 Å. The moments within atomic spheres, whose radii are about 0.4 of each atom's shortest bond and so grow with it, are Cu ±0.48; Cl ±0.16 and 0.00 μB.", "This is the lowest state found from ten collinear starts. On the structure relaxed from parallel spins, rougher runs with fewer k-points give the states these energies in meV per Cu, by the share of Cu–Cu pairs that are opposed: this order (half at 3.32 Å, 3/4 at 3.81 Å and 1/4 at 5.96 Å), −25; half at 3.32 Å, 1/4 at 3.81 Å and 1/4 at 5.96 Å, −25; half at 3.32 Å, 3/4 at 3.81 Å and 3/4 at 5.96 Å, −25; none at 3.32 Å, none at 3.81 Å and all at 5.96 Å, −9.1; parallel, 0; all at 3.32 Å, half at 3.81 Å and half at 5.96 Å, +4.4. With each relaxed and with the full k-points, this state lies 28 meV per Cu below parallel spins. The list leaves out further states, from −8.5 up. In the list, the state at 0 is a metal.", "By our own fit to the orders' energies, the couplings compete. So a non-collinear order, which this search leaves out, is likely to be lower.", "This order strains the crystal by up to 0.4% and shifts atoms by up to 0.01 Å, which is averaged out in the structure above.", "Band gap (PBE+D3): 0.50 eV, indirect. The least direct gap is 0.60 eV. That is in the zone of the magnetic cell, which is 4 times as large as the crystal's primitive cell and folds its bands."]}, "run_times": {"this_calculation": ["PBE+D3 single point, 15 runs: from 5 s (3 atoms, 288 k-points, spin-polarised, light settings) to 15 s (12 atoms, 84 k-points, spin-polarised, light settings) on 4 vCPUs, summing to 2.0 min.", "PBE+D3 single point, 2 runs (12 atoms, 108 k-points, spin-polarised, light settings): 8 to 24 s each on 16 vCPUs.", "PBE+D3 relaxation (3 atoms, 648 k-points, spin-polarised, 8 steps): 20 s on 4 vCPUs (AMD EPYC).", "PBE+D3 relaxation, 4 runs (spin-polarised): from 7 s (6 atoms, 384 k-points, 7 steps) to 17 s (12 atoms, 192 k-points, 2 steps) on 16 vCPUs (AMD EPYC), summing to 45 s.", "PBE+D3 single point with band energies, 3 runs (12 atoms, 192 k-points, spin-polarised): from 12 s (bands at 45 k-points) to 96 s (bands at 136 k-points) on 16 vCPUs, summing to 2.2 min.", "s-dftd3, D3 dispersion energies at several volumes (3 atoms): 1 s on 4 vCPUs (Intel Xeon).", "Together these used 65 vCPU-minutes."]}}